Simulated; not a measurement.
{"formula": "Hf3GeO8", "space_group": "I-42m", "property": "point defect", "of": {"defect": "O vacancy", "site": ["O", "8i", 0.2148, 0.2148, 0.4113]}, "method": {"name": "r²SCAN supercell at one k-point, searched from several starting structures in PBEsol, corrected for its size, and set against HSE06's band edges", "program": "VASP 6.6.1, with our DFT code for the band edges and the permittivity, and pydefect 0.10.1 for the correction", "known_error": "Seven anion vacancies' levels were 0.6 eV from measured ones on average; formation energies were 0.5 eV off for Schottky and Frenkel pairs, nearly all in halides, and a like calculation of neutral oxygen vacancies was 0.8 eV off."}, "notes": ["The remaining notes are on the crystal's structure and ground state.", "The gap in r²SCAN is typically 20 to 30% too narrow, by our tests."], "caution": "Some of these results are doubtful; see the notes after them.", "structure": {"cell": {"a": 4.984, "c": 10.442}, "sites": [["Hf", "2a", 0, 0, 0], ["Hf", "4d", 0, 0.5, 0.25], ["Ge", "2b", 0, 0, 0.5], ["O", "8i", 0.1966, 0.1966, 0.1599], ["O", "8i", 0.2148, 0.2148, 0.4113]], "relaxed_in": "r²SCAN", "starting_structure": "a calculated one from the Materials Project"}, "values": {"host_band_gap_eV": 6.38, "stable_charges": null, "transition_levels": [{"charges": "+2/0", "above_valence_band_eV": 2.88, "below_conduction_band_eV": 3.5}, {"charges": "0/-2", "above_valence_band_eV": null, "below_conduction_band_eV": null}], "formation_energy_with_fermi_level_at_valence_band_top_eV": {"+2": -4.27, "+1": -0.95, "0": 1.49, "-1": 7.1, "-2": null}, "formation_energy_with_fermi_level_in_mid_gap_eV": 1.49, "growth_for_these_energies": {"favours_the_defect": "most", "chemical_potentials_from_elements_at_0_K_eV": {"O": -2.78}, "in_equilibrium_with": ["the phases into which the crystal would decompose, in its place", "elemental Ge", "solid HfO₂ from the Materials Project"]}, "opposite_growth": {"chemical_potentials_from_elements_at_0_K_eV": {"O": -1.1}, "in_equilibrium_with": ["the phases into which the crystal would decompose, in its place", "O₂ gas at 1000 K and 1 bar"], "adds_to_formation_energy_eV": 1.68}, "capture_of_a_carrier": {"charge_before": 1, "captures": "hole", "zero_phonon_line_eV": 3.32, "relaxation_energy_eV": 2.3, "mean_phonon_energy_meV": 33, "huang_rhys_factor": 70.7, "classical_barrier_to_nonradiative_capture_eV": 0.11, "emission_peak_if_radiative_eV": 1.02, "emission_width_at_300_K_eV": 0.86}}, "ground_state": {"method": "r²SCAN", "program": "our DFT code", "energy_above_hull_meV_per_atom": 12, "magnetic_order": "none"}, "notes_on_the_results": {"notes": ["Charges from +2 to −4 were calculated, in a supercell of 60 atoms whose images lie 9.5 Å apart. There, at one mean-value k-point, away from Γ, VASP relaxed 21 defect structures with PBEsol, and then, with r²SCAN, the best at each charge that the defect held. A relaxation stops, often at its first step in the second functional, once it is predicted to gain under 4 meV more in the first or 8 meV in the second, and that gain is counted. One that runs out of steps may have up to 50 meV left. The size correction (after Kumagai and Oba) uses a static permittivity of 15 to 26 by axis. Of two sites it is on the one that is lowest at a charge of +2, by 0.35 eV in PBEsol. Its other charges were started only there, and on another site its levels may differ.", "Aligned by the mean electrostatic potential, HSE06's valence-band top lies 0.73 eV below r²SCAN's, and its conduction-band bottom 0.47 eV above r²SCAN's, whose gap is 5.18 eV with the supercell's settings. These values leave out spin–orbit coupling, which narrows the ground state's gap by 0.04 eV. Unless it is said below, a deep level stays put while those edges move, so its depth changes by that edge's shift.", "The level (+2/0) takes more than one electron at once (negative U), and there the charge +1 lies 0.44 eV higher.", "At a charge of +2, its nearest Ge (at first 1.77 Å away) moves about 0.65 Å outwards. At a charge of 0, its nearest Ge (at first 1.77 Å away) moves about 0.3 Å inwards. At a charge of −3, with one unpaired electron and 54% of the atoms' spin on one Hf and one Ge, its nearest Ge (at first 1.77 Å away) moves about 0.4 Å inwards. At a charge of −4, its nearest Ge (at first 1.77 Å away) moves about 0.4 Å inwards.", "These energies put the crystal 12 meV per atom above its competing phases of other formulas, which is within the functional's error, so it is taken as level with them, which narrows the chemical potentials' range or fixes them.", "At a charge of +1 the defect can capture a hole from the valence-band top, which frees 3.32 eV. The atoms then move, by 7.4 amu^½ Å in mass-weighted distance, and give 2.30 eV to phonons, so the emission peaks at 1.02 eV. Of that relaxation, 0.42 eV is the correction for the cell's size, mostly for the ions' polarisation beyond it. The motion and its forces are only those within the cell. By the forces that set off that motion, the phonons' mean energy is 33 meV, and so the Huang–Rhys factor is 71. That makes the band 0.64 eV wide at half its height in the cold, and 0.86 eV at 300 K. The two states' parabolas cross 0.11 eV up, which is the classical barrier to capture without light. Any error in HSE06's gap passes into these energies. This capture is at the level (+2/+1), 3.32 eV above the valence-band top and 3.06 eV below the conduction-band bottom. That isn't among the levels above, since the state at a charge of +1 misses being stable by 0.44 eV where it comes nearest. In that state, with one unpaired electron and 43% of the atoms' spin on one Ge, its nearest Ge (at first 1.77 Å away) moves about 0.05 Å inwards. Stiff modes rule the phonons' mean energy, so the Huang–Rhys factor is a lower bound. The hole is taken from its band's edge, though by this method it first traps itself in this crystal, by 0.49 eV, which would lower the zero-phonon line by as much. In our tests in GaN, this method's emission peaks were 0.15 to 0.9 eV too low.", "At a charge of −3 or −4 the defect has more electrons than its kind usually holds. The extra electrons may be trapped on the host's atoms beside it, and no run shows whether they would be lower if trapped far away.", "The closed shell at a charge of −2 came out unstable beside a stable open one, from whose structure it wasn't started. So a lower form or spin of it may have been missed, and its energy and levels aren't settled. A charge more negative than −2 would be unusual for this defect, and isn't counted. Whether a charge more negative than −2 is stable isn't known, since that turns on an energy that this method can't give.", "These numbers aren't settled, and are only for information. The charges that came out stable are +2, 0, −3 and −4. With the Fermi level at the valence-band top, the formation energy came out at 12.95 eV at a charge of −2, 17.41 eV at −3 and 23.35 eV at −4. Counted from the valence-band top, the runs put the level (0/−3) at 5.31 eV and the level (−3/−4) at 5.94 eV.", "O₂ is taken as no richer than at 1000 K and 1 bar, and all else is at 0 K. With the Fermi level less than 2.14 eV above the valence-band top its energy is below zero, so it would form until it had pushed the Fermi level back.", "Its structure at a charge of −2 isn't described here, and may differ by bonds that are broken or made. HSE06 often makes so wide a gap too narrow, by a few tenths of an eV or, in the widest, by over 2 eV, so levels may lie further from one edge or both than is given, and one just inside the true gap may be missed. The edges' error also passes into the formation energies of charged states, and of those with a shallow or localised carrier."]}, "run_times": {"this_property": ["Our DFT code, HSE06 single point with band energies (12 atoms, 75 k-points, bands at 6 k-points): 70 s on 16 vCPUs (AMD EPYC).", "Our DFT code, r²SCAN single point with band energies (12 atoms, 147 k-points, bands at 4 k-points): 12 s on 4 vCPUs (Intel Xeon Platinum 8259CL).", "Our DFT code, r²SCAN DFPT Γ-point phonons, permittivity and Born charges with their ground state (12 atoms, 75 k-points, further k-points of its own for the field's response): 65 s on 4 vCPUs (Intel Xeon 6975P-C).", "pydefect, finite-size charge corrections, 26 runs: 2 to 4 s each on 4 vCPUs, summing to 63 s.", "Its runs, timed or not, include those on the perfect crystal, and any on an element, but not those behind its hull of competing phases."]}}